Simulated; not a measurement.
{"formula": "Mn7SiO12", "space_group": "I4_1/acd", "property": "the elastic constants, and the bulk, shear and Young's moduli", "method": {"name": "small strains, starting from the crystal as relaxed in vdW-DF3-opt2", "program": "VASP 6.6.1", "run_in": "vdW-DF3-opt2", "as_run": ["VASP strained the relaxed crystal, in vdW-DF3-opt2."], "in_general": "The cell is strained slightly along each independent direction, its atoms are relaxed, and the elastic constants are read from the stresses, in the ground state's own method and magnetic order. The moduli are Hill's means for a dense polycrystal at 0 K. They say how a perfect crystal gives at first, and nothing of when it yields or breaks. Our DFT code, VASP or ABINIT gives the forces and stresses, and our own scripts fit the constants to them. Outside our DFT code they also relax the atoms, and they correct VASP's stress for its cutoff."}, "notes": ["VASP strained the relaxed crystal, in vdW-DF3-opt2."], "structure": {"origin_choice": 2, "cell": {"a": 9.448, "c": 18.592}, "sites": [["Mn", "8b", 0, 0.25, 0.125], ["Mn", "16c", 0, 0, 0], ["Mn", "16e", 0.0359, 0, 0.25], ["Mn", "16f", 0.2308, 0.4808, 0.125], ["Si", "8a", 0, 0.25, 0.375], ["O", "32g", 0.0739, 0.1302, 0.9259], ["O", "32g", 0.0967, 0.1027, 0.6934], ["O", "32g", 0.1476, 0.0681, 0.0564]], "relaxed_in": "vdW-DF3-opt2", "starting_structure": "a measured one from the Crystallography Open Database"}, "values": {"bulk_modulus_in_GPa": null, "shear_modulus_in_GPa": null, "Young's_modulus_in_GPa": null}, "notes_on_the_results": {"notes": ["Stiffness: no result. A strained cell's calculation didn't finish."]}, "run_times": {"this_calculation": ["The learned potential PET-OMat, finite-difference Hessian to precondition DFT's relaxation (80 atoms): 84 s on 4 vCPUs (AMD EPYC).", "VASP, vdW-DF3-opt2 relaxation in a fixed cell for the elastic constants, unfinished (80 atoms, 5×5×5 k-mesh, spin-polarised): 5.0 h on 32 vCPUs (AMD EPYC).", "Together these used 160 vCPU-hours."]}}